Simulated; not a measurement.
{"step": "TiH(N(CH3)2)2Cl* → Ti(N(CH3)2)2Cl* + H*", "face": "γ-TiAl(110)", "about": "Part of a network of reactions for the thermal atomic layer deposition of TiAl on itself. The slab was cut from the crystal at rev-vdW-DF2's lattice (a = 2.808, c = 4.064 Å), and is 8.4 Å thick, with its lowest 57% of atoms held and Al outermost. Its indices are those of the usual four-atom cell, whose a is √2 times that one. In rev-vdW-DF2 it had the lowest surface energy, by only 1 to 3%, of 8 endings of 5 low-index faces that aren't polar, each in its smallest cell, at chemical potentials midway between those of the film's equilibria with its two neighbouring solids. In rev-vdW-DF2's tests of this slab with Cl, CO and an adatom, a finer k-mesh than the energies' moved an energy of adsorption by up to 0.02 eV (1.3%), a wider cell (where the site was the same) by 0.02 eV (1.4%), and more held layers by 0.09 eV (6.0%), where the percentages are of those energies' mean size. The film is taken to be this form of the crystal, though it may grow in another, or be amorphous. The clean slab has no moment in rev-vdW-DF2, but r²SCAN+rVV10 has a magnetic state that is 5 meV an atom lower, which isn't used.", "method": "Plane-wave PAW DFT in our DFT code. rev-vdW-DF2 made the structures and vibrations, from starts that learned potentials proposed, and r²SCAN+rVV10, optB88-vdW and RPBE are single points on those structures. optB88-vdW is close kin to rev-vdW-DF2, so their agreement shows little, and RPBE has no dispersion, so it binds large fragments too weakly. A star marks what is adsorbed. Each fragment is alone in its cell on a clean face, where a film that grows is crowded and rough. Energies are electronic, with no zero-point energy unless they say so. The slab is Al48Ti36, with its lowest 48 atoms held, in a cell of 1.37 nm² by 25 Å, with a dipole correction. Its k-mesh is 2×2 shifted for structures and 3×3 for energies, which are extrapolated from a Gaussian smearing of 0.2 eV. Each energy had a search for lower electronic states. rev-vdW-DF2's also tested for a magnet, and the other methods have spin only where it found one. Wavenumbers are with the slab held still, so by the reduced mass the stretch of a bond to one of its atoms is too low, by up to about half where that atom is much the lighter. Reactants and products are each at their lowest found, and apart, from runs that aren't among those timed here. Atoms count as bonded within 1.22 times the sum of their covalent radii plus 0.1 Å, and hollows of different stacking aren't told apart.", "search": "The learned potential PET-MAD began 18 scans and 40 guesses with the bonds half made, and refined the lowest, which it also tried at 24 other places. Another learned potential climbed from 32 copies of the lowest tops. DFT tried 2 of the lowest paths, and a lower one may exist. Moves between sites and conformers are taken to be faster than the step. One calculator jumped between all these structures, which is the likely cause of any warning on its trajectory's energy.", "known_errors": ["Against 15 barriers of small molecules on Ru, Rh, Ir and NiAl, derived from measurements (three are those of functionals that match molecular beams, one of them RPBE), the mean absolute error was 0.41 eV (46% of the mean size) in rev-vdW-DF2, 0.50 (55%) in r²SCAN+rVV10, 0.35 (39%) in optB88-vdW and 0.16 (18%) in RPBE. On average rev-vdW-DF2 put the 7 from the gas 0.56 eV (77%) too low, the 5 splittings on the surface 0.29 eV (31%) too low and the 3 recombinations 0.28 eV (22%) too high. In rev-vdW-DF2, 29 differences between them of over 0.2 eV (0.87 on average) were 58% off, and 86% had the right sign. So rev-vdW-DF2 missed our pass mark (0.2 eV and 25%, with differences under 50% off and 85% right in sign). RPBE met it. Trends between faces are barely tested. No measured case had a halogen, a precursor or a large ligand, or was on Mo or a silicide.", "In all 26 whole reactions that were checked against tabulated enthalpies (of metal halides, carbonyls and RuO₄), all four methods put the way from the gaseous precursor to the film too far uphill, by a mean 1.6 to 1.9 eV a molecule (47% to 57% of the mean size). Their spread doesn't show this error, and how it's shared among the steps is unknown.", "A random 162 steps were searched again on PET-MAD alone, about three times as hard and from another seed. In rev-vdW-DF2 its top was over 0.1 eV lower (about 14% of a typical barrier) in 24, and that much higher in 11. Only 10 of the lower ones were converged saddles that lead to the products, and those were at most 0.5 eV lower.", "As a test of the program alone, VASP made r²SCAN+rVV10 single points on the same structures for 1099 steps of smaller fragments without spin. Its barriers differed from our DFT code's by a mean 0.004 eV (0.6% of their mean size), and by at most 0.03."], "outcome": "The top is a saddle that was converged on DFT's forces, with a negative curvature along its mode. DFT relaxations from its two sides gave the structures before and after it. Those could stop at 0.05 eV/Å, so either may be a shelf and no true minimum.", "top_above_the_reactants_eV": {"rev-vdW-DF2": 0.29, "r²SCAN+rVV10": 0.28, "optB88-vdW": 0.31, "RPBE": 0.29, "range": "0.03 eV, 10% of their mean size (0.03 eV without RPBE)"}, "reaction_energy_eV": {"rev-vdW-DF2": -0.09, "r²SCAN+rVV10": -0.12, "optB88-vdW": -0.07, "RPBE": -0.14, "range": "0.07 eV, 67% of their mean size (0.05 eV without RPBE)", "signs": "agree"}, "rates": {"about": "By transition-state theory, at kT/h over the highest in free energy of the top and the two sides, with no tunnelling, diffusion or count of equivalent paths. Where two fragments meet, a constant is per site, and is to be multiplied by both coverages. The adsorbate's atoms vibrate harmonically on a rigid slab, with imaginary modes and those under 50 cm⁻¹ raised to that, which understates the entropy of what is loosely bound.", "°C": [200, 300, 400], "forward": {"rev-vdW-DF2_zero_point_change_to_the_top_eV": -0.05, "rev-vdW-DF2_prefactor_over_the_top_at_300_°C_per_s": "7.7e+12", "log10_rate_constant_per_s": {"rev-vdW-DF2": [10.4, 10.9, 11.2], "r²SCAN+rVV10": [10.4, 10.9, 11.2], "optB88-vdW": [10.1, 10.6, 11.0], "RPBE": [10.3, 10.8, 11.2], "range": [0.3, 0.3, 0.2], "range_without_RPBE": [0.3, 0.3, 0.2]}}, "backward": {"rev-vdW-DF2_zero_point_change_to_the_top_eV": -0.04, "rev-vdW-DF2_prefactor_over_the_top_at_300_°C_per_s": "5.7e+12", "log10_rate_constant_per_s": {"rev-vdW-DF2": [9.1, 9.8, 10.3], "r²SCAN+rVV10": [8.8, 9.5, 10.1], "optB88-vdW": [9.0, 9.7, 10.2], "RPBE": [8.5, 9.3, 9.9], "range": [0.6, 0.5, 0.4], "range_without_RPBE": [0.3, 0.3, 0.2]}}}, "in_rev-vdW-DF2": {"apart": {"TiH(N(CH3)2)2Cl*": "Ti to 4 Al and 1 Ti; N to 1 Al (×2); H to 1 Al and 2 Ti", "Ti(N(CH3)2)2Cl*": "Ti to 4 Al and 1 Ti; N to 1 Al (×2)", "H*": "H to 1 Al and 2 Ti"}, "along_the_path": {"before": {"eV_against_the_top_on_the_structures_mesh": -0.13, "parting_Ti1–H21_Å": 1.94, "bonded": "Ti to 4 Al and 2 Ti; N to 1 Al (×2); H to 1 Ti"}, "top": {"eV_against_the_top_on_the_structures_mesh": 0.0, "parting_Ti1–H21_Å": 2.56, "bonded": "Ti to 4 Al and 1 Ti; N to 1 Al (×2); H to 1 Al and 1 Ti"}, "after": {"eV_against_the_top_on_the_structures_mesh": -0.02, "parting_Ti1–H21_Å": 3.0, "bonded": "Ti to 4 Al and 1 Ti; N to 1 Al (×2); H to 2 Al and 1 Ti"}}, "at_the_top": {"bonds_to_the_slab_Å": {"Ti1–Al(s)": [2.77, 2.78, 3.17, 3.19], "Ti1–Ti(s)": [2.8], "N6–Al(s)": [1.99], "N15–Al(s)": [2.0], "H21–Ti(s)": [1.84], "H21–Al(s)": [1.97]}, "own_bonds_Å": {"Ti1–N6": 2.13, "C2–N6": 1.48, "N6–C7": 1.48, "Ti1–N15": 2.11, "C11–N15": 1.48, "N15–C16": 1.48, "Ti1–Cl20": 2.27}, "bader_charge_e": -1.52, "bader_charges_e": {"Ti1": 1.35, "C2": 0.29, "N6": -1.34, "C7": 0.3, "C11": 0.28, "N15": -1.35, "C16": 0.3, "Cl20": -0.63}, "work_function_eV": {"clean": 4.29, "with_it": 3.81}, "d_band_centre_of_the_bonded_atoms_when_clean_eV": 1.13, "largest_move_of_a_slab_atom_Å": 0.26, "wavenumbers_cm-1": "369i 58 63 83 85 96 122 155 158 172 186 201 225 239 251 256 275 290 300 317 364 402 414 486 491 686 885 891 1014 1017 1067 1069 1081 1086 1119 1122 1194 1198 1377 1382 1405 1408 1410 1415 1417 1426 1428 1430 1442 1451 1452 2879 2887 2890 2891 2928 2937 2955 2957 2984 2984 2995 3007", "structure_Å": "Ti1 0.00 0.00 1.54; C2 -1.82 -1.97 2.97; H3 -1.16 -2.73 2.51; H4 -2.82 -2.42 3.09; H5 -1.43 -1.73 3.97; N6 -1.90 -0.76 2.13; C7 -2.84 0.16 2.79; H8 -2.97 1.09 2.22; H9 -2.48 0.42 3.80; H10 -3.84 -0.31 2.87; C11 1.66 -2.12 2.86; H12 0.98 -2.79 2.32; H13 2.63 -2.64 2.97; H14 1.26 -1.93 3.87; N15 1.85 -0.86 2.11; C16 2.82 -0.03 2.86; H17 3.78 -0.57 2.94; H18 2.44 0.20 3.87; H19 3.01 0.92 2.35; Cl20 0.06 1.80 2.93; H21 -0.73 -2.24 0.53; Ti(s) 0.04 0.42 -1.23; Al(s) -2.00 1.86 -0.07; Al(s) 2.07 1.84 -0.05; Al(s) 2.20 -0.99 0.15; Al(s) -2.20 -0.98 0.17; Ti(s) 0.01 -2.31 -1.16"}}, "run_times": ["a search for a fragment's poses with the learned potential PET-MAD (105 atoms): 930 s on 16 vCPUs (AMD EPYC).", "a search for a step's saddles with the learned potential PET-MAD (105 atoms): 1,010 s on 16 vCPUs (AMD EPYC).", "rev-vdW-DF2 search for a saddle and its ends in our DFT code, with the learned potential PET-MAD choosing the steps (105 atoms): 1,133 s on 16 vCPUs (Intel Xeon).", "rev-vdW-DF2 relaxation of a slab in our DFT code (84 atoms): 24 s on 16 vCPUs (AMD EPYC).", "rev-vdW-DF2 single point on a slab in our DFT code, with a search for lower electronic states, 3 runs (84 to 105 atoms): 22 to 394 s each on 16 vCPUs (AMD EPYC).", "r²SCAN+rVV10 single point on a slab in our DFT code, with a search for lower electronic states, 2 runs (84 to 105 atoms): 85 to 152 s each on 16 vCPUs (AMD EPYC).", "optB88-vdW single point on a slab in our DFT code, with a search for lower electronic states, 2 runs (84 to 105 atoms): 35 to 54 s each on 16 vCPUs (AMD EPYC).", "RPBE single point on a slab in our DFT code, with a search for lower electronic states, 2 runs (84 to 105 atoms): 26 to 52 s each on 16 vCPUs (AMD EPYC).", "searches for saddles and their ends with a learned potential, and not DFT (105 atoms): 18 s on one shared H100.", "rev-vdW-DF2 force constants of an adsorbate by finite differences in our DFT code, 4 runs (105 atoms): 465 to 1,388 s each on 16 vCPUs (AMD EPYC, Intel Xeon)."]}